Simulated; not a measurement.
{"formula": "La2Fe2O3S2", "space_group": "I4/mmm", "property": "Bader charges", "method": {"name": "r²SCAN, with Bader's analysis of the density", "program": "our DFT code", "known_error": "In our tests on over 100 crystals, our DFT code's and VASP's mean charges of an element differed by 0.01 e in the median, and by about 0.3 e at most, in perchlorates, where our DFT code's match a calculation with all the electrons."}, "notes": ["A Bader charge is not an oxidation state: in a salt it's usually smaller, and in an alloy it also counts how the atoms share the space.", "Our own script averages the atoms' charges, and gives any maximum of the density on a bond between two like atoms of a non-metal or metalloid to those atoms.", "The remaining notes are on the crystal's structure and ground state.", "r²SCAN can choose the wrong magnetic order, or give one to a crystal that really has none.", "r²SCAN puts the magnetic metals Cr, Fe and Co too low in energy beside many of their compounds, so this crystal's energy above the hull may be too high."], "caution": "The crystal's structure or ground state is in some doubt; see the notes after the results.", "structure": {"cell": {"a": 4.027, "c": 18.016}, "sites": [["La", "4e", 0, 0, 0.1809], ["Fe", "4c", 0, 0.5, 0], ["O", "2a", 0, 0, 0], ["O", "4d", 0, 0.5, 0.25], ["S", "4e", 0, 0, 0.408]], "relaxed_in": "r²SCAN", "starting_structure": "a calculated one from the Open Quantum Materials Database"}, "values": {"mean_charges_e": {"La": 2.07, "Fe": 1.2, "O": -1.34, "S": -1.26}, "mean_basin_volumes_Å3": {"La": 19.0, "Fe": 10.4, "O": 12.6, "S": 24.7}}, "ground_state": {"method": "r²SCAN", "program": "our DFT code", "energy_above_hull_meV_per_atom": 30, "magnetic_order": "antiferromagnetic"}, "notes_on_the_results": {"notes": ["The remaining notes are on the crystal's structure and ground state.", "Without a U, the gap in r²SCAN of a compound with moments on an open d shell can be several times too narrow."]}, "run_times": {"this_property": ["Our DFT code, r²SCAN single point with Bader charges (36 atoms, 75 k-points, spin-polarised): 38 s on 16 vCPUs (AMD EPYC)."]}}